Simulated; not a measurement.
{"what": "the Ti 2p and N 1s XPS lines at a defect", "defect": "a vacancy of N", "place": "in the electrode's outer plane at interface 1", "stack": "amorphous Ta₂O₅ between TiN(001) electrodes with 5.2 more O per nm²", "model": "The clean cell has 282 atoms and an area of 116 Å², with sides of 10.8 and 10.8 Å. It repeats the electrode and the oxide with no vacuum, so it's a shorted capacitor with two interfaces, whose outer planes of metal are 21.3 Å apart. The electrode is 5 atomic planes of rock-salt TiN(001). It has r²SCAN's lattice. The oxide has 6 O atoms beyond its formula for each interface. So thin a glass lies partly in layers along the electrodes. The learned potential PET-MAD melted the oxide and cooled it over 19 ps to its bulk's density, with springs that kept the electrode whole and the layers from mixing. r²SCAN took the lowest of 3 such stacks, tried 28 local disturbances on it (none of the last round lowered it by over 0.06 eV), and relaxed its atoms and period. It is one model, and a real interface has many structures. A barrier comes from a straight line through the oxide's inner potentials, extended towards the metal, though in a glass they can bend. ", "method": "XPS binding energies by ΔSCF in VASP 6.6.1, with plane waves to 420 eV and PAW potentials, in the meta-GGA r²SCAN, the meta-GGA LAK and the GGA PBEsol, each self-consistent. A binding energy is the total energy with one core electron taken from one atom, less the ground state's, with the atoms held. The valence electrons relax about the hole. The hole is spherical and has no spin, and the other core electrons are frozen, so there are no multiplets, spin–orbit splittings, satellites or widths. The structures were relaxed beforehand in our DFT code's r²SCAN. The runs have the one k-point (¼, ¼, 0), 0.2 eV of Gaussian smearing and no spin. The electron goes to the Fermi level, so the cell stays neutral. The hole's periodic images are removed by this study's own model of a Gaussian charge between grounded plates, with the oxide's calculated optical permittivity. The metal's electrons screen the hole, partly on its own atom, whose gain is counted in the bands within about 1 eV of the Fermi level. Holes are made only in the metal and within about 5.5 Å of it, since in so small a cell a further one and its images can pull the oxide's conduction band down to the Fermi level. The defect has the lowest form that a search found near its site, from starts that were built by rule or proposed by learned potentials. It's named as it was built, and its bonds show what it became. Only a few of the added and near atoms have a hole. Most near ones were picked for a bond to an added atom or for the largest change of their potential in our DFT code, so they aren't typical. The Fermi level sets its charge. Its own images are removed by that model too, with the static permittivity and a charge that is fitted to the far atoms' levels. The PAW files are N, O, Ta_sv_GW and Ti_sv. Where mixing didn't settle, a run went on by direct minimisation, and any error from FEXCP is that first try's.", "known_errors": "Against measurements, this study's HSE06 values (r²SCAN's at metals) were off on average by 0.32 eV (28.4%) in 55 shifts of atoms at interfaces or defects (with the right sign in 50 of the 51 of 0.3 eV or more), 0.33 eV (12.1%) in 16 shifts between layers (with the right sign in 16 of the 16 of 0.3 eV or more) and 0.42 eV (42% of a typical shift of 1 eV) in 38 lines counted from another element's or from a metal's Fermi level. Our marks are 25% with nine right signs in ten for each of the first two groups, and 0.5 eV for the third. By those, the first misses. Without GeO₂'s values, whose miss led us to change Ge's PAW file, the first group was 0.29 eV (26.6%) off, and the first misses. 49 more measured values have no calculated one. A measured peak's assignment to a bonding is itself often inferred, and some were measured on another shell, as Ga's and Ge's 3d. As a test of the frozen core, HSE06's shifts between gas molecules were set against all-electron ΔSCF in PySCF: Ti 2p was, in one shift, 0.29 eV (7%) too large; N 1s was, on average over 5 shifts, 0.07 eV (2%) off. The oxide's binding energies include this model's interface dipole, and are probably too high: against 18 measurements, such stacks' barriers for electrons in our DFT code's HSE06 were 0.8 eV off on average (25%) with oxidised interfaces and 1.3 eV (42%) with stoichiometric ones, mostly too low. In r²SCAN, in two stacks on Ru, a 4 × 4 mesh of k-points lowered the metal's line by 0.12 to 0.13 eV, which can be most of a metal atom's shift, and six of the oxide's by up to 0.06 eV (6% of a shift of 1 eV). In four stacks, twice the area moved eight of the oxide's lines by −0.07 to +0.12 eV. It raised most those whose hole draws part of an electron into the oxide, as happens where the barrier is low. ", "conventions": "A shift is positive where the binding energy is higher, and counts from a layer's mean line in the clean stack: Ti 2p and N 1s from that of the electrode. A mean line is that of the layer's regular inner atoms, with their mean initial state and the mean screening of up to three of them. In the oxide they are those 3 to 5.5 Å from the metal, which screens them more than it would a thick film, and so unevenly that this zero is uncertain by a few tenths of an eV. A shift's initial-state part is that of the core's Kohn–Sham level in the ground state, and its final-state part is the rest, which comes from how the hole is screened. Each binding energy is calculated as a difference from the same line in a gas, and put on an absolute scale by the measured Ti 2p₃/₂ at 465.4 eV in TiCl₄ (as given in Kahk, Faraday Discuss., 236, 364, 2022) and N 1s at 405.56 eV in NH₃ (as given in Huang, J. Chem. Theory Comput., 20, 7990, 2024). A shift uses no measured value. Bader charges are our DFT code's, in r²SCAN, without the hole. Atoms keep their numbers in the clean stack. A depth counts from the plane that divides two layers, which an interface's own atoms can lie on either side of. Added atoms follow the last. A change is an atom's binding energy with the defect, less its own in the clean stack. Places in Å count from the defect's centre, with z across the layers.", "mean_lines_of_the_clean_stack": [{"line": "Ti 2p", "layer": "electrode", "inner_atoms": 13, "of_which_a_hole_counts_in_the_mean": 1, "shift_eV": "the zero", "Ti 2p₃/₂ binding energy from the Fermi level, eV": {"r²SCAN": 455.05, "LAK": 454.92, "PBEsol": 455.5}, "standard_deviation_of_their_initial_state_shifts_in_PBEsol_eV": 0.02}, {"line": "N 1s", "layer": "electrode", "inner_atoms": 13, "of_which_a_hole_counts_in_the_mean": 1, "shift_eV": "the zero", "N 1s binding energy from the Fermi level, eV": {"r²SCAN": 397.26, "LAK": 397.21, "PBEsol": 397.47}, "standard_deviation_of_their_initial_state_shifts_in_PBEsol_eV": 0.02}], "the_same_atoms_in_the_clean_stack": [{"atom": "Ti129", "place": "in the electrode's outer plane at interface 1", "bonds_angstrom": {"O264": 1.799, "N122": 2.13, "N121": 2.133, "N127": 2.146, "N111": 2.16, "N99": 2.347}, "bader_charge": 2.08, "Ti 2p shift, eV": {"r²SCAN": 1.04, "LAK": 1.11, "PBEsol": 0.87}, "parts_of_PBEsol's_shift_eV": {"initial_state": 0.57, "final_state": 0.3}, "Ti 2p₃/₂ binding energy from the Fermi level, eV": {"r²SCAN": 456.09, "LAK": 456.03, "PBEsol": 456.37}}, {"atom": "N103", "place": "2.2 Å into the electrode from the electrode's outer plane at interface 1", "bonds_angstrom": {"Ti104": 2.076, "Ti81": 2.078, "Ti97": 2.093, "Ti93": 2.118, "Ti78": 2.164, "Ti130": 2.443}, "bader_charge": -1.77, "N 1s shift, eV": {"r²SCAN": -0.39, "LAK": -0.41, "PBEsol": -0.36}, "parts_of_PBEsol's_shift_eV": {"initial_state": -0.29, "final_state": -0.07}, "N 1s binding energy from the Fermi level, eV": {"r²SCAN": 396.87, "LAK": 396.8, "PBEsol": 397.11}}], "with_the_defect": [{"place": "in the electrode's outer plane at interface 1", "atoms_with_a_hole": [{"atom": "Ti129", "which": "2.3 Å from the defect's centre", "place": "in the electrode's outer plane at interface 1", "bonds_angstrom": {"O264": 1.804, "N121": 1.98, "N122": 2.135, "N127": 2.138, "N99": 2.283}, "bader_charge": 1.93, "Ti 2p shift, eV": {"r²SCAN": 0.77, "LAK": 0.84, "PBEsol": 0.6}, "parts_of_PBEsol's_shift_eV": {"initial_state": 0.26, "final_state": 0.34}, "Ti 2p₃/₂ binding energy from the Fermi level, eV": {"r²SCAN": 455.82, "LAK": 455.76, "PBEsol": 456.1}, "change_eV": {"r²SCAN": -0.28, "LAK": -0.27, "PBEsol": -0.27}, "parts_of_PBEsol's_change_eV": {"initial_state": -0.31, "final_state": 0.04}}, {"atom": "N103", "which": "2.9 Å from the defect's centre", "place": "2.1 Å into the electrode from the electrode's outer plane at interface 1", "bonds_angstrom": {"Ti104": 2.083, "Ti81": 2.088, "Ti97": 2.098, "Ti93": 2.111, "Ti78": 2.179, "Ti130": 2.304}, "bader_charge": -1.82, "N 1s shift, eV": {"r²SCAN": -0.17, "LAK": -0.19, "PBEsol": -0.15}, "parts_of_PBEsol's_shift_eV": {"initial_state": -0.1, "final_state": -0.05}, "N 1s binding energy from the Fermi level, eV": {"r²SCAN": 397.09, "LAK": 397.02, "PBEsol": 397.33}, "change_eV": {"r²SCAN": 0.22, "LAK": 0.22, "PBEsol": 0.22}, "parts_of_PBEsol's_change_eV": {"initial_state": 0.19, "final_state": 0.03}}], "near_atoms_angstrom": {"Ti93": [0.02, -0.01, -2.05], "Ti130": [0.39, -2.19, 0.36], "Ti116": [-0.39, 2.2, 0.34], "Ti123": [-2.25, -0.5, 0.14], "Ti129": [2.25, 0.45, 0.33], "O271": [0.22, -1.61, 2.06], "O164": [-0.62, 1.69, 2.04], "O264": [1.88, 0.37, 2.1], "N82": [-0.39, 2.07, -1.95], "N103": [0.42, -2.08, -1.94], "N99": [2.08, 0.41, -1.94], "N89": [-2.06, -0.43, -1.99], "N112": [-2.47, 1.64, 0.07], "N127": [2.47, -1.66, 0.05], "N122": [1.69, 2.5, 0.11], "N105": [-1.66, -2.53, 0.05], "O189": [-2.31, -0.42, 1.96]}, "PBEsol's initial-state changes of the near atoms' lines, with no hole, eV": {"Ti93 2p": -0.17, "Ti130 2p": -0.25, "Ti116 2p": -0.25, "Ti123 2p": -0.27, "Ti129 2p": -0.31, "O271 1s": -0.05, "O164 1s": -0.07, "O264 1s": -0.1, "N82 1s": 0.15, "N103 1s": 0.19, "N99 1s": 0.1, "N89 1s": 0.06, "N112 1s": 0.02, "N127 1s": 0.0, "N122 1s": -0.01, "N105 1s": -0.04, "O189 1s": -0.01}}], "agreement_of_the_functionals_on_the_changes": {"margin": 0.1, "all methods": {"on_each_atom's_sign": {"agree": 2, "disagree": 0}, "on_each_pair's_order": {"agree": 1, "disagree": 0}}, "LAK against r²SCAN": {"on_each_atom's_sign": {"agree": 2, "disagree": 0}, "on_each_pair's_order": {"agree": 1, "disagree": 0}, "mean_difference": 0.005, "mean_absolute_difference_as_percent_of_the_mean_size": 2.0, "mean_absolute_difference_in_changes_between_atoms_as_percent_of_their_mean_size": 2.0}, "PBEsol against r²SCAN": {"on_each_atom's_sign": {"agree": 2, "disagree": 0}, "on_each_pair's_order": {"agree": 1, "disagree": 0}, "mean_difference": 0.005, "mean_absolute_difference_as_percent_of_the_mean_size": 2.0, "mean_absolute_difference_in_changes_between_atoms_as_percent_of_their_mean_size": 2.0}}, "median minutes for one hole on 32 CPUs, with each functional starting from the last one's orbitals": {"PBEsol": 15.6, "r²SCAN": 9.3, "LAK": 8.6}, "run_times": ["single points of the ground state in VASP, in PBEsol, then r²SCAN, then LAK, 2 runs (281 to 282 atoms): 2,340 to 2,981 s each on 32 vCPUs (AMD EPYC, Intel Xeon).", "single points with a core hole in VASP, in PBEsol, then r²SCAN, then LAK, 6 runs (281 to 282 atoms): 1,627 to 3,851 s each on 32 vCPUs (AMD EPYC, Intel Xeon)."]}